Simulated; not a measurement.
{"formula": "SiO2", "space_group": "R-3m", "property": "relaxed structure and formation energy", "method": {"name": "r²SCAN", "program": "dft", "known_error": "On oxides and halides in our tests, it missed measured formation enthalpies by 0.07 eV per atom and volumes by 1% on average. Its competing phases and elements may have used one too. Put on one zero, their energies agreed within 0.13 meV per atom in nine of ten, but about one magnetic run in fifty ended in another state."}, "notes": ["A learned potential took the relaxation's first steps, and DFT finished it. No distortion of lower symmetry was looked for, except any that an order of spins or orbitals brings, so the crystal may be unstable against one.", "The hull is built from a list of measured and predicted phases of these elements, in the same method. Most of those were relaxed by a learned potential and then loosely by DFT, which in a few left the potential's cell as it was.", "A label such as O1 counts that element's sites, in the structure's order.", "The formation energy is relative to diamond Si and O₂ molecules.", "The gap in r²SCAN is typically 20 to 30% too narrow, by our tests."], "values": {"formation_energy_eV_per_atom": -3.0, "energy_above_hull_meV_per_atom": 21, "cohesive_energy_eV_per_atom": 6.45, "band_gap_eV": 6.58, "gap_is_direct": true, "least_direct_gap_eV": 6.58, "density_g_per_cm3": 1.51, "volume_Å3_per_atom": 22.01, "magnetic_order": "none", "dimensions_of_bonding": 3, "is_polar": false, "nearest_neighbours_Å": {"Si–O": 1.61}, "neighbours": {"Si": "4 O (3 at 1.61 and 1 at 1.62 Å) [SiO₄ tetrahedron]", "O1": "2 Si at 1.61 Å (147° apart)", "O2": "2 Si at 1.61 Å (148° apart)", "O3": "2 Si at 1.62 Å (149° apart)", "O4": "2 Si at 1.61 Å (150° apart)"}, "shortest_distances_of_other_pairs_Å": {"Si–Si": 3.09}, "lowest_mixture_of_other_formulas": [{"formula": "Si6O13", "space_group": "C2/m", "share_of_atoms": 0.745, "formation_energy_eV_per_atom": -2.693, "structure_is_from": "the Materials Project"}, {"formula": "Si5O8", "space_group": "P1", "share_of_atoms": 0.255, "formation_energy_eV_per_atom": -2.453, "structure_is_from": "the Materials Project"}], "energy_above_that_mixture_meV_per_atom": -368}, "measured": ["Measured on SiO2 (phase not stated): band gap 8.8 eV.", "Measured on SiO2 (quartz, P3121): band gap 9.0 eV (approximate).", "Measured on SiO2 (hexagonal, P3121): band gap 8.9 eV (direct).", "Measured on SiO2 (α-tridymite): cohesive energy 6.3675 eV per atom (0 K).", "Measured on SiO2 (phase not stated): cohesive energy 1864.9 kJ/mol, or 6.4428 eV per atom (298 K).", "Measured on SiO2 (α): cohesive energy 1851 kJ/mol (0 K, from formation enthalpies).", "Measured on SiO2 (amorphous, quartz glass): density 2210 kg/m³ (293 K).", "Measured on SiO2 (phase not stated): density 2.65 g/cm³ (crystalline).", "Measured on SiO2 (hexagonal): density 2650 kg/m³ (298 K).", "Measured on SiO2 (low quartz (α-quartz), P3121): formation enthalpy -910.9 kJ/mol (298 K).", "Measured on SiO2 (α-quartz): formation enthalpy -910.7 kJ/mol (298 K, assessed for consistency with phase equilibria).", "Measured on SiO2 (α-tridymite): formation enthalpy -909.06 kJ/mol (298 K).", "Measured on SiO2 (P42/mnm): optical gap 8.75 eV (single crystal, 290 K, optical absorption threshold).", "Measured on SiO2 (P3221): volume 12.56 Å³/atom (diffraction).", "Measured on SiO2 (P3221): volume 13.03 Å³/atom (diffraction)."], "structure": {"cell": {"a": 13.601, "c": 14.837}, "sites": [["Si", "36i", 0.0001, 0.2287, 0.1043], ["O", "18f", 0.2624, 0, 0], ["O", "18g", 0.3527, 0, 0.5], ["O", "18h", 0.099, 0.901, 0.8788], ["O", "18h", 0.1201, 0.8799, 0.1304]], "relaxed_in": "r²SCAN", "before_relaxation": {"source": "a calculated one from the Materials Project", "space_group": "R-3m", "cell": {"a": 13.597, "c": 14.836}, "sites": [["Si", "36i", 0.0002, 0.2288, 0.1043], ["O", "18f", 0.2626, 0, 0], ["O", "18g", 0.3526, 0, 0.5], ["O", "18h", 0.0991, 0.9009, 0.8789], ["O", "18h", 0.1201, 0.8799, 0.1303]]}}, "notes_on_the_results": {"notes": ["Through its 4 O, Si shares corners with 4 Si (Si–O–Si 147 to 150°).", "The crystal lies 21 meV per atom above another structure of this formula, a measured one (COD 9005017) in space group P3_221. That structure has a formation energy of −3.021 eV per atom and 12.6 Å³ per atom, and is listed with 9 atoms in its primitive cell. On its own mesh of k-points, that structure's gap is 6.6 eV in r²SCAN.", "No moments survive from a start with parallel spins.", "The band gap is direct, at Γ."]}, "run_times": {"relaxation_and_ground_state": ["The learned potential PET-MAD, first guess at the structure, which DFT may not use (36 atoms): 14 s on 4 vCPUs (AMD EPYC).", "r²SCAN single point, 2 runs (36 atoms): 11 s (3×3×3 k-mesh, spin-polarised) and 11 s (54 k-points) on 16 vCPUs (AMD EPYC).", "r²SCAN relaxation (36 atoms, 3×3×3 k-mesh, 4 steps): 10 s on 16 vCPUs (AMD EPYC).", "r²SCAN single point with band energies, 2 runs (36 atoms, 3×3×3 k-mesh): 11 s (bands at 12 k-points) and 14 s (bands at 27 k-points) on 16 vCPUs (AMD EPYC).", "Together these used 16 vCPU-minutes."]}}